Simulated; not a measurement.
{"reaction": "Si(OH)(OtBu)3 + NH3 → Si(NH2)(OH)(OtBu)2 + tBuOH", "what": "Exchange of OtBu in tris(tert-butoxy)(hydroxy)silane with NH3, in the gas", "ligands": {"OH": "hydroxo", "OtBu": "tert-butoxo", "NH2": "amido"}, "about": "Each species is calculated as one uncharged molecule in vacuum, in its lowest form found, whatever its form in a real solid, liquid or vapour. Molecules are chosen to fill series, and some have never been made.", "series": ["Exchange of OtBu in Si(OH)(OtBu)3 with a co-reactant, in the gas"], "method": {"program": "The DFT code, in Gaussian basis sets, with all electrons and scalar relativity (X2C).", "structures": "Shapes, conformers and spins were searched with the learned potential OrbMol-v2. The lowest few of each spin were then relaxed in PBE0-D3(BJ), which also gave the harmonic vibrations. That used x2c-TZVPPall on C and H, and the energies' basis on other atoms.", "energies": "Single points on those structures, each with a search for lower electronic states, in x2c-TZVPPall (quadruple zeta from K on) with added diffuse functions, and with no counterpoise correction. Open shells are unrestricted, and so is a singlet where that lowers it. Each species has the spin that is lowest in ωB97M-V, which is the main method. ωB97M(2) is a double hybrid.", "thermal_terms": "An ideal gas at 1 bar, of rigid rotors with PBE0-D3(BJ)'s unscaled harmonic vibrations. The entropy of modes under about 100 cm⁻¹ is damped by Grimme's formula. Only one conformer counts, so entropies and free energies of floppy molecules are rough. All the methods share these terms, and the spin–orbit shift.", "charges_and_bond_orders": "Intrinsic charges and spin populations come from the DFT code's own form of intrinsic atomic orbitals, and bond orders are Wiberg–Mayer indices in similar orbitals.", "spin_orbit_coupling": "Only degenerate radicals' first-order lowering is counted, from their PBE0 orbitals, or for a free atom from the DFT code's built-in PBE atom."}, "check_against_measurements": "This reaction counts as unchecked, as the check had too few cases like it. On 30 measured exchange enthalpies (nearly all the mean, per ligand, of replacing all of a centre's halides, methyls or hydrides with HF or water), ωB97M-V is off by a mean of 5 kJ/mol (11%), and passes the marks that were set beforehand.", "check_of_the_search": "Of 139 random reactions that were searched again, with 2.5 times the effort and other random starts, 0 of 263 species and 2 of 32 saddles came out over 4 kJ/mol lower. The largest fall in a barrier was 41 kJ/mol (13%). The reaction enthalpies moved by a mean of 0.1 kJ/mol (0.04%). That leaves out 1 whose repeat hadn't ended.", "products_less_reactants": {"enthalpy_at_298_K_kJ_per_mol": {"ωB97M-V": 55.7, "PBE0-D3(BJ)": 50.4, "r²SCAN-D4": 54.2, "ωB97M(2)": 53.8}, "agreement": "The 4 values agree on its sign. They span 5 kJ/mol, or 10% of ωB97M-V's.", "no_value": {"CCSD(T)": "A run failed, or lacked memory."}, "its_parts_kJ_per_mol": {"ωB97M-V electronic energy": 56.7, "spin–orbit shift": 0.0, "PBE0-D3(BJ) zero-point energy": 2.3, "heating to 298 K": -3.2}, "PBE0-D3(BJ)_entropy_at_298_K_J_per_mol_K": 40, "ωB97M-V_Gibbs_energy_at_1_bar_kJ_per_mol": {"298 K": 44, "500 K": 33, "700 K": 22}, "D3(BJ)_dispersion's_part_of_PBE0's_value_kJ_per_mol": 14.2}, "barrier": {"path": "One step, in the reactant's spin, in which one molecule of the co-reactant binds to the centre, and passes a hydrogen to the leaving ligand's donor atom. No other mechanism was searched, and one may be faster. Any complex of the two reactants isn't calculated here. Where a Lewis acid meets a base such as NH3 or H2O, the barrier from their complex can be higher by 100 kJ/mol or more.", "search": "It's the lowest found in 48 tries with the learned potential OrbMol-v2, refined in PBE0-D3(BJ). Only the potential's own saddle, which lies close by, was followed downhill to both sides.", "check_against_measurements": "This kind of step is unchecked, as the check had no such case. A check on 9 measured activation energies (of β-hydride elimination from alkyls of B, Al and Ga, and of the decay of SiH4, Si2H6 and GeH4) missed its marks, as only 5 gave a saddle in PBE0. With ωB97M-V added for such saddles, 9 of the same cases give one, and ωB97M-V is off by a mean of 10 kJ/mol (6.3%), and most on Si2H6, whose saddle lies under its products. Its changes between like molecules are 83% off, and too few are clear for a verdict.", "from_the_separate_reactants_to_the_saddle_without_tunnelling": {"enthalpy_at_298_K_kJ_per_mol": {"ωB97M-V": 129.0, "PBE0-D3(BJ)": 118.0, "r²SCAN-D4": 119.1, "ωB97M(2)": 130.4}, "agreement": "The 4 values agree on its sign. They span 12 kJ/mol, or 10% of ωB97M-V's.", "its_parts_kJ_per_mol": {"ωB97M-V electronic energy": 133.5, "spin–orbit shift": 0.0, "PBE0-D3(BJ) zero-point energy": 1.7, "heating to 298 K": -6.2}, "PBE0-D3(BJ)_entropy_at_298_K_J_per_mol_K": -168, "ωB97M-V_Gibbs_energy_at_1_bar_kJ_per_mol": {"298 K": 179, "500 K": 213, "700 K": 247}, "D3(BJ)_dispersion's_part_of_PBE0's_value_kJ_per_mol": -13.0}, "saddle_in_PBE0-D3(BJ)": {"imaginary_wavenumber_cm⁻¹": 741, "breaking": [{"bond": "N–H", "length_Å": 1.164, "order": 0.55}, {"bond": "Si–O", "length_Å": 2.137, "order": 0.3}], "forming": [{"bond": "O–H", "length_Å": 1.333, "order": 0.3}, {"bond": "Si–N", "length_Å": 1.857, "order": 0.56}], "moving_hydrogen's_intrinsic_charge_e": 0.35, "centre's_intrinsic_charge_e": 1.72, "atoms_Å": "Si 0.000 0.000 0.000; O 0.531 -0.839 -1.306; H 1.205 -0.301 -1.734; C -2.690 2.898 -0.251; C -2.411 1.446 0.104; C -2.833 1.177 1.541; C -3.136 0.528 -0.868; O -0.993 1.289 -0.026; H -3.758 3.110 -0.172; H -2.370 3.112 -1.271; H -2.155 3.567 0.425; H -3.902 1.364 1.662; H -2.621 0.145 1.815; H -2.294 1.843 2.218; H -2.958 -0.515 -0.616; H -4.210 0.718 -0.836; H -2.785 0.708 -1.886; C -1.870 -2.960 1.896; C -0.928 -2.564 0.768; C 0.480 -3.060 1.078; C -1.415 -3.156 -0.548; O -0.974 -1.146 0.709; H -1.538 -2.524 2.840; H -2.878 -2.597 1.687; H -1.910 -4.045 2.009; H 0.816 -2.681 2.047; H 1.178 -2.750 0.298; H 0.497 -4.149 1.130; H -1.434 -4.247 -0.491; H -0.765 -2.854 -1.367; H -2.428 -2.810 -0.762; C 0.808 2.720 -2.379; C 1.677 2.616 -1.132; C 3.138 2.848 -1.504; C 1.243 3.648 -0.095; O 1.574 1.315 -0.601; H 1.130 1.990 -3.126; H -0.233 2.520 -2.129; H 0.877 3.715 -2.826; H 3.462 2.106 -2.236; H 3.287 3.843 -1.930; H 3.772 2.755 -0.620; H 1.881 3.582 0.790; H 0.212 3.467 0.203; H 1.322 4.664 -0.489; N 1.230 0.203 1.376; H 1.779 0.938 0.661; H 0.815 0.625 2.196; H 1.716 -0.642 1.646"}}, "rates": {"method": "Transition-state theory for this one path, with no tunnelling or recrossing, for a free precursor molecule in 100 Pa of the co-reactant. It's capped where the step or its reverse would outrun the collisions of hard spheres 5 Å across. Where the two bind by over about 90 kJ/mol, most of the precursor can be held as their complex, and reacts more slowly than this. It's the forward rate alone, in the high-pressure limit, so a small molecule at a reactor's pressure can be far slower, and a surface far faster. The rates aren't checked against measurements, and an error of 10 kJ/mol changes one 8-fold at 300 °C. The methods share their entropies, whose error can be tenfold too, and isn't in the spread.", "200 °C": {"log10_of_the_rate_per_s": {"ωB97M-V": -13.1, "PBE0-D3(BJ)": -11.8, "r²SCAN-D4": -12.0, "ωB97M(2)": -13.2}, "spread_across_methods_in_powers_of_ten": 1.4, "in_ωB97M-V": {"set_by": "the saddle", "ΔH_kJ_per_mol": 129, "log10_of_the_prefactor_of_exp(−ΔH/RT)_per_s": 1.2}}, "300 °C": {"log10_of_the_rate_per_s": {"ωB97M-V": -10.5, "PBE0-D3(BJ)": -9.5, "r²SCAN-D4": -9.6, "ωB97M(2)": -10.6}, "spread_across_methods_in_powers_of_ten": 1.1, "in_ωB97M-V": {"set_by": "the saddle", "ΔH_kJ_per_mol": 129, "log10_of_the_prefactor_of_exp(−ΔH/RT)_per_s": 1.3}}, "400 °C": {"log10_of_the_rate_per_s": {"ωB97M-V": -8.7, "PBE0-D3(BJ)": -7.8, "r²SCAN-D4": -7.9, "ωB97M(2)": -8.8}, "spread_across_methods_in_powers_of_ten": 1.0, "in_ωB97M-V": {"set_by": "the saddle", "ΔH_kJ_per_mol": 130, "log10_of_the_prefactor_of_exp(−ΔH/RT)_per_s": 1.4}}}, "species": [{"species": "Si(OH)(OtBu)3", "name": "tris(tert-butoxy)(hydroxy)silane", "formula": "C12H28O4Si", "spin": "singlet", "starts_relaxed": {"by the learned potential": 48, "by DFT, until clearly higher": 2}, "in_PBE0-D3(BJ)": {"bonds_to_the_centre": [{"ligand": "OH", "count": 1, "distances_Å": {"Si–O": 1.639}, "bond_order": 0.77, "relaxed_force_constant_N_per_m": 472, "ligand's_intrinsic_charge_e": -0.46}, {"ligand": "OtBu", "count": 3, "distances_Å": {"Si–O": 1.623}, "bond_order": 0.78, "relaxed_force_constant_N_per_m": 485, "ligand's_intrinsic_charge_e": -0.44}], "angles_degrees": {"O–Si–O": [105, 107, 108, 114, 115]}, "centre's_charge_e": {"intrinsic": 1.78, "Bader": 3.28}, "dipole_moment_D": 0.44, "highest_filled_level_eV": -7.74, "orbital_gap_eV": 7.48, "zero_point_energy_kJ_per_mol": 1038.4, "entropy_at_298_K_J_per_mol_K": 638, "strongest_harmonic_infrared_bands_[cm⁻¹,km/mol]": [[884, 194], [1089, 345], [1099, 472], [1222, 333], [3138, 238]], "atoms_Å": "Si 0.000 0.000 0.000; O -0.247 -1.036 -1.246; H 0.139 -0.768 -2.079; C -2.953 2.568 -0.292; C -2.403 1.340 0.413; C -2.469 1.514 1.922; C -3.161 0.095 -0.022; O -1.028 1.255 0.025; H -3.999 2.730 -0.025; H -2.884 2.447 -1.374; H -2.381 3.453 -0.007; H -3.505 1.619 2.251; H -2.027 0.652 2.422; H -1.921 2.409 2.222; H -2.773 -0.791 0.482; H -4.219 0.194 0.228; H -3.070 -0.053 -1.098; C 0.235 -2.096 3.307; C 0.250 -2.118 1.788; C 1.658 -2.375 1.276; C -0.715 -3.166 1.257; O -0.213 -0.828 1.379; H 0.910 -1.325 3.682; H -0.771 -1.878 3.670; H 0.549 -3.060 3.711; H 2.345 -1.605 1.633; H 1.682 -2.378 0.185; H 2.014 -3.344 1.629; H -0.417 -4.164 1.586; H -0.734 -3.147 0.167; H -1.723 -2.971 1.627; C 1.768 2.973 -0.349; C 2.164 1.700 0.383; C 3.648 1.425 0.216; C 1.805 1.795 1.859; O 1.493 0.596 -0.231; H 2.018 2.889 -1.408; H 0.695 3.143 -0.259; H 2.298 3.833 0.064; H 3.894 1.320 -0.841; H 4.241 2.240 0.634; H 3.922 0.499 0.725; H 2.063 0.871 2.379; H 0.738 1.978 1.990; H 2.352 2.617 2.325"}}, {"species": "NH3", "name": "ammonia", "formula": "H3N", "smiles": "N", "spin": "singlet"}, {"species": "Si(NH2)(OH)(OtBu)2", "name": "aminobis(tert-butoxy)(hydroxy)silane", "formula": "C8H21NO3Si", "spin": "singlet", "starts_relaxed": {"by the learned potential": 48, "by DFT, until clearly higher": 2}, "in_PBE0-D3(BJ)": {"bonds_to_the_centre": [{"ligand": "NH2", "count": 1, "distances_Å": {"Si–N": 1.705}, "bond_order": 0.86, "relaxed_force_constant_N_per_m": 411, "ligand's_intrinsic_charge_e": -0.37}, {"ligand": "OH", "count": 1, "distances_Å": {"Si–O": 1.646}, "bond_order": 0.75, "relaxed_force_constant_N_per_m": 458, "ligand's_intrinsic_charge_e": -0.47}, {"ligand": "OtBu", "count": 2, "distances_Å": {"Si–O": 1.622}, "bond_order": 0.8, "relaxed_force_constant_N_per_m": 493, "ligand's_intrinsic_charge_e": -0.44}], "angles_degrees": {"N–Si–O": [103, 108, 118], "O–Si–O": [106, 108, 115]}, "centre's_charge_e": {"intrinsic": 1.73, "Bader": 3.25}, "dipole_moment_D": 0.96, "highest_filled_level_eV": -7.24, "orbital_gap_eV": 6.93, "zero_point_energy_kJ_per_mol": 775.0, "entropy_at_298_K_J_per_mol_K": 547, "strongest_harmonic_infrared_bands_[cm⁻¹,km/mol]": [[914, 162], [1088, 311], [1098, 376], [1224, 188], [3137, 178]], "atoms_Å": "Si 0.000 0.000 0.000; N -0.603 0.390 1.546; H -1.452 0.919 1.648; H 0.043 0.583 2.292; O -1.193 -0.793 -0.812; H -1.638 -1.467 -0.299; C 1.940 -1.681 -1.876; C 2.420 -1.285 -0.487; C 3.412 -0.135 -0.566; C 3.042 -2.479 0.216; O 1.317 -0.887 0.330; H 2.778 -2.037 -2.477; H 1.197 -2.478 -1.811; H 1.489 -0.830 -2.388; H 2.950 0.732 -1.038; H 4.290 -0.426 -1.145; H 3.737 0.148 0.436; H 3.918 -2.835 -0.329; H 3.350 -2.202 1.226; H 2.321 -3.295 0.288; C -1.564 2.559 -1.053; C -0.291 2.137 -1.774; C -0.623 1.477 -3.104; C 0.616 3.338 -1.985; O 0.457 1.219 -0.979; H -2.106 3.300 -1.643; H -1.323 3.003 -0.085; H -2.224 1.703 -0.902; H 0.295 1.179 -3.612; H -1.164 2.169 -3.751; H -1.236 0.590 -2.945; H 1.542 3.026 -2.471; H 0.868 3.795 -1.027; H 0.129 4.086 -2.613"}}, {"species": "tBuOH", "name": "tert-butanol", "formula": "C4H10O", "smiles": "CC(C)(C)O", "spin": "singlet"}], "run_times": ["search over shapes, conformers and spins, with the learned potential OrbMol-v2, 4 runs (4 to 45 atoms): 11 to 345 s each on 4 vCPUs (AMD EPYC).", "PBE0-D3(BJ) relaxations and vibrations, in the DFT code, 2 runs (34 to 45 atoms): 221 to 445 s each on 16 vCPUs (AMD EPYC).", "single points in four functionals, with PBE0's charges and bond orders, in the DFT code, 2 runs (34 to 45 atoms): 186 to 304 s each on 16 vCPUs (AMD EPYC).", "PBE0-D3(BJ) relaxations and vibrations, in the DFT code, 2 runs (4 to 15 atoms): 7 to 30 s each on 4 vCPUs (AMD EPYC).", "single points in four functionals, with PBE0's charges and bond orders, in the DFT code, 2 runs (4 to 15 atoms): 15 to 38 s each on 4 vCPUs (AMD EPYC).", "CCSD(T), not tried on CPUs once it had given no value on a GPU: 2 s on 4 vCPUs (AMD EPYC).", "CCSD(T) in a triple-zeta basis, and MP2 in a quadruple-zeta one, in the DFT code (4 atoms): 3 s on 4 vCPUs (AMD EPYC).", "CCSD(T) in a triple-zeta basis, and MP2 in a quadruple-zeta one, in the DFT code (34 atoms): 49 s on one H200.", "CCSD(T) in a triple-zeta basis, and MP2 in a quadruple-zeta one, in the DFT code (15 atoms): 28 s on 16 vCPUs (AMD EPYC).", "search for the saddle point, with the learned potential OrbMol-v2 (49 atoms): 2,249 s on 4 vCPUs (AMD EPYC).", "PBE0-D3(BJ) saddle search and vibrations, in the DFT code (49 atoms): 282 s on 32 vCPUs (AMD EPYC).", "single points in four functionals, with PBE0's charges and bond orders, in the DFT code (49 atoms): 190 s on 32 vCPUs (AMD EPYC)."]}